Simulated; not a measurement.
{"formula": "KNaFeSi4O10", "space_group": "P-1", "property": "dielectric response", "method": {"name": "r²SCAN+U (U = 2.5 eV on Fe) finite displacements for the vibrations and the Born charges, by forces and Berry phases, and HSE06 perturbation theory for the electronic permittivity, at 0 K, in its magnetic order", "program": "dft", "known_error": "In our tests of this method on magnetic insulators in which HSE06 gave a value, most of them with a U, the electronic permittivity was typically 5% from the measured one (12 crystals, whose mean errors reached 10%), and the static one typically 7% (15, many measured at room temperature, whose mean errors reached 21%)."}, "notes": ["Perturbation theory here doesn't take r²SCAN with spin, so the electronic permittivity is HSE06's, on the same structure.", "The indices and the reflectance, at normal incidence, hold well below the gap and above the vibrations, and the polarisability is by Clausius and Mossotti's relation. A single permittivity is a mean over directions, and the single index and the reflectance follow from the mean electronic permittivity. The principal indices are listed lowest first, and the birefringence is their spread.", "Tensors have x along a and y in the plane of a and b, and a Born tensor is that of the atom at its site's listed position, with a row for each direction of the field. An element's sites are numbered in the structure's order.", "The listed frequencies are harmonic, at Γ and transverse, with each degenerate set given once. Stability away from Γ wasn't calculated.", "The remaining notes are on the crystal's structure and ground state.", "In our tests on oxides, the gap in r²SCAN with a U missed measured ones by 0.5 eV on average, and was about as often too wide as too narrow.", "r²SCAN+U can choose the wrong magnetic order, or give one to a crystal that really has none."], "caution": "The crystal's structure or ground state is in some doubt; see the notes after the results.", "structure": {"cell": {"a": 6.99, "b": 8.118, "c": 9.952, "alpha": 104.68, "beta": 101.24, "gamma": 114.37}, "sites": [["K", "2i", 0.1742, 0.3067, 0.0096], ["Na", "2i", 0.2485, 0.7823, 0.4093], ["Fe", "2i", 0.2503, 0.1992, 0.5918], ["Si", "2i", 0.1024, 0.8674, 0.7283], ["Si", "2i", 0.2537, 0.5847, 0.7849], ["Si", "2i", 0.3275, 0.1278, 0.2709], ["Si", "2i", 0.424, 0.8051, 0.1316], ["O", "2i", 0.0853, 0.908, 0.5797], ["O", "2i", 0.0865, 0.6561, 0.7115], ["O", "2i", 0.0946, 0.1296, 0.2079], ["O", "2i", 0.147, 0.355, 0.7173], ["O", "2i", 0.2789, 0.9175, 0.1592], ["O", "2i", 0.2925, 0.648, 0.9618], ["O", "2i", 0.3323, 0.0372, 0.8639], ["O", "2i", 0.3941, 0.1458, 0.4377], ["O", "2i", 0.4371, 0.6981, 0.2427], ["O", "2i", 0.4934, 0.6991, 0.7651]], "relaxed_in": "r²SCAN+U (U = 2.5 eV on Fe)", "starting_structure": "a measured one from the Crystallography Open Database"}, "values": {"static_permittivity": 6.02, "electronic_permittivity": 2.4, "ionic_permittivity": 3.62, "refractive_index": 1.55, "principal_refractive_indices": [1.533, 1.552, 1.562], "birefringence": 0.029, "reflectance_below_the_gap": 0.046, "electronic_polarisability_Å3_per_formula_unit": 17.8, "static_permittivity_tensor": [[6.32, -0.15, -0.11], [-0.15, 5.61, 0.26], [-0.11, 0.26, 6.14]], "electronic_permittivity_tensor": [[2.4, -0.03, 0], [-0.03, 2.37, -0.02], [0, -0.02, 2.43]], "born_charges_e": [{"site": "K", "mean": 1.21, "tensor": [[1.13, 0.04, 0.03], [0.01, 1.25, -0.04], [0.03, 0.01, 1.25]]}, {"site": "Na", "mean": 1.08, "tensor": [[1.19, 0.02, -0.02], [0.05, 1.02, 0.02], [-0.01, 0.01, 1.04]]}, {"site": "Fe", "mean": 2.13, "tensor": [[2.3, -0.01, -0.06], [-0.24, 1.63, 0.22], [-0.14, 0.15, 2.46]]}, {"site": "Si1", "mean": 3.1, "tensor": [[3.36, -0.27, 0.17], [-0.09, 3.11, -0.19], [0.21, -0.37, 2.83]]}, {"site": "Si2", "mean": 3.28, "tensor": [[2.99, -0.23, 0], [-0.11, 3.61, 0.08], [-0.15, 0.14, 3.24]]}, {"site": "Si3", "mean": 3.14, "tensor": [[3.37, 0.07, -0.44], [0.2, 3.06, -0.17], [-0.17, -0.26, 3.0]]}, {"site": "Si4", "mean": 3.08, "tensor": [[2.98, -0.21, 0.04], [-0.13, 2.86, -0.12], [0.05, 0.23, 3.39]]}, {"site": "O1", "mean": -1.65, "tensor": [[-1.44, -0.04, -0.25], [-0.03, -1.67, 0.29], [-0.27, 0.37, -1.83]]}, {"site": "O2", "mean": -1.74, "tensor": [[-1.82, 0.88, -0.27], [0.74, -2.25, 0.16], [-0.27, 0.23, -1.16]]}, {"site": "O3", "mean": -1.72, "tensor": [[-2.77, 0, 0.03], [-0.06, -1.11, 0.22], [0.01, 0.2, -1.28]]}, {"site": "O4", "mean": -1.67, "tensor": [[-1.47, 0.28, 0.28], [0.36, -1.98, -0.54], [0.33, -0.52, -1.57]]}, {"site": "O5", "mean": -1.74, "tensor": [[-2.05, 0.71, 0.44], [0.54, -1.66, -0.37], [0.34, -0.42, -1.52]]}, {"site": "O6", "mean": -1.83, "tensor": [[-1.06, 0.05, 0.13], [0.02, -1.3, -0.14], [0.13, -0.23, -3.12]]}, {"site": "O7", "mean": -1.67, "tensor": [[-1.74, -0.53, -0.41], [-0.51, -1.69, -0.27], [-0.38, -0.32, -1.58]]}, {"site": "O8", "mean": -1.63, "tensor": [[-1.6, -0.05, 0.42], [-0.11, -1.12, 0.3], [0.39, 0.27, -2.17]]}, {"site": "O9", "mean": -1.6, "tensor": [[-1.49, 0.13, -0.32], [0.15, -1.51, 0.28], [-0.34, 0.18, -1.82]]}, {"site": "O10", "mean": -1.76, "tensor": [[-1.9, -0.84, 0.21], [-0.8, -2.23, 0.26], [0.25, 0.33, -1.15]]}], "infrared_active_frequencies_cm-1": [74, 93, 105, 108, 127, 132, 146, 150, 166, 174, 194, 206, 214, 220, 243, 247, 252, 279, 308, 323, 340, 351, 366, 401, 412, 416, 422, 455, 463, 485, 485, 521, 588, 622, 687, 740, 758, 786, 984, 1003, 1009, 1016, 1027, 1036, 1076, 1081, 1109, 1140], "permittivity_that_each_adds": [0.36, 0.41, 0.15, 0.16, 0.1, 0.01, 0.17, 0.06, 0.15, 0.04, 0.07, 0.13, 0.06, 0.07, 0.07, 0.12, 0.02, 0.02, 0.07, 0.02, 0.01, 0.03, 0.05, 0.07, 0.19, 0.09, 0.03, 0.09, 0.03, 0.05, 0.02, 0.05, 0.07, 0.02, 0.04, 0.01, 0.01, 0.01, 0.13, 0.01, 0.05, 0.13, 0.05, 0.05, 0.01, 0.05, 0.01, 0.02], "other_optical_frequencies_cm-1": [56, 66, 68, 85, 97, 111, 123, 130, 135, 150, 160, 168, 174, 198, 200, 207, 229, 231, 256, 267, 274, 291, 326, 330, 352, 372, 384, 409, 418, 437, 441, 461, 485, 506, 516, 593, 668, 680, 703, 782, 793, 984, 995, 1003, 1015, 1019, 1032, 1090, 1106, 1110, 1132], "highest_polar_longitudinal_frequency_cm-1": 1183}, "measured": ["Measured: refractive index 1.567 (fenaksite, at 589 nm, greatest principal value, natural sample).", "Measured: refractive index 1.541 (fenaksite, at 589 nm, least principal value, natural sample)."], "ground_state": {"method": "r²SCAN+U", "program": "dft", "energy_above_hull_meV_per_atom": 0, "magnetic_order": "ferromagnetic", "kind_of_order_is_decided_in_this_method": false}, "notes_on_the_results": {"notes": ["Of the 3.62 that the ions add to the mean permittivity, 0.41 comes from the vibration at 93 cm⁻¹ (kinetic energy 54% K and 37% O) and 0.36 from that at 74 cm⁻¹ (55% K and 35% O). The polar vibrations' mean frequency, weighted by what each adds and taken over inverse squares, is 141 cm⁻¹.", "The lowest optical vibration's kinetic energy is 60% O and 28% Si, and the highest one's 78% O and 22% Si.", "The structure's symmetry forbids piezoelectricity.", "For comparison, the crystal was relaxed again and calculated wholly in PBEsol, with a U of 3.5 eV on Fe. Its volume there is 0.9% larger. Its gap on the k-mesh is then 2.51 eV. That gives a mean electronic permittivity of 2.59 and a static one of 6.65, with the lowest vibration at 48 cm⁻¹. That relaxation, and any run in PBEsol with phonons or Berry phases, count in this record's times, but not in its values.", "The remaining notes are on the crystal's structure and ground state.", "The lowest calculated mixture of competing phases rests on the fitted energy of Fe, with which that metal's compounds are usually off by 0.1 eV for each of its atoms, and seldom by over 0.3. Alloys and other metal-rich compounds of Fe are left out in r²SCAN+U, and one of them might lower the mixture.", "The magnetic order is undecided, since the lowest states are too close to rank with confidence."]}, "run_times": {"this_property": ["r²SCAN+U finite-difference Γ-point phonons with their ground state (34 atoms, 40 k-points, spin-polarised): 43 min on 16 vCPUs (AMD EPYC).", "r²SCAN+U single point with Berry-phase polarisation, 103 runs (34 atoms, 60 k-points, spin-polarised): 28 to 95 s each on 16 vCPUs, summing to 1.7 h.", "HSE06 single point (34 atoms, 12 k-points, spin-polarised): 8.4 min on 16 vCPUs (AMD EPYC).", "HSE06 DFPT permittivity and Born charges with their ground state (34 atoms, 12 k-points, further k-points of its own for the field's response, spin-polarised): 10 min on 32 vCPUs (AMD EPYC).", "PBEsol+U single point, 3 runs (34 atoms, spin-polarised): from 13 s (24 k-points) to 46 s (100 k-points) on 16 vCPUs (AMD EPYC), summing to 78 s.", "PBEsol+U search for the lowest filling of the orbitals (34 atoms, 8 k-points, spin-polarised, light settings): 82 s on 4 vCPUs (AMD EPYC).", "PBEsol+U relaxation (34 atoms, 24 k-points, spin-polarised, 8 steps): 37 s on 16 vCPUs (AMD EPYC).", "PBEsol+U single point with band energies, 2 runs (34 atoms, 100 k-points, spin-polarised): 39 s (bands at 15 k-points) and 67 s (bands at 106 k-points) on 16 vCPUs (AMD EPYC).", "PBEsol+U DFPT Γ-point phonons, permittivity and Born charges with their ground state (34 atoms, 40 k-points, further k-points of its own for the field's response, spin-polarised): 59 min on 16 vCPUs (Intel Xeon).", "Together these used 63 vCPU-hours."]}}